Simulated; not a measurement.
{"formula": "SrTcO3", "space_group": "Pnma", "property": "band gap and magnetic moments under pressure", "method": {"name": "r²SCAN, from cells of slightly less and more volume with the shape and atoms relaxed, at 0 K", "program": "dft", "known_error": "In our tests of r²SCAN on nine mostly stiff crystals without moments, the gap's dE/d ln V was on average 1.0 eV from the measured one and its dE/dP 7 meV per GPa, though a soft crystal's error per GPa can be many times that, and those tests say nothing of a magnet's slopes."}, "notes": ["The remaining notes are on the crystal's structure and ground state.", "r²SCAN can choose the wrong magnetic order, or give one to a crystal that really has none."], "caution": "Some of these results are doubtful; see the notes after them.", "structure": {"cell": {"a": 5.58, "b": 7.903, "c": 5.611}, "sites": [["Sr", "4c", 0.0148, 0.25, 0.4976], ["Tc", "4a", 0, 0, 0], ["O", "4c", 0.4962, 0.25, 0.5498], ["O", "8d", 0.2283, 0.5258, 0.7284]], "relaxed_in": "r²SCAN", "starting_structure": "a calculated one from the Materials Project"}, "values": {"gap_slope_with_pressure_meV_per_GPa": 4.2, "gap_slope_with_log_volume_eV": -0.78, "least_direct_gap_slope_with_log_volume_eV": -0.7, "log_moment_slope_with_log_volume": 0.5, "hydrostatic_bulk_modulus_GPa": 188}, "ground_state": {"method": "r²SCAN", "program": "dft", "energy_above_hull_meV_per_atom": 0, "band_gap_eV": 1.42, "magnetic_order": "antiferromagnetic"}, "notes_on_the_results": {"notes": ["With 2% less and more volume (steps of 0.02 in ln V), and the shape and atoms relaxed, in the same magnetic order, the pressure changes by +3.92 and −3.59 GPa, which is a bulk modulus of 188 GPa. Each 1% of volume changes a by 0.36%, b by 0.33% and c by 0.30%.", "The r²SCAN gap changes by +14 meV when squeezed and by −17 meV when stretched, so dE/d ln V is −0.78 eV and dE/dP is 4.2 meV per GPa.", "The least direct gap changes by +12 meV when squeezed and by −16 meV when stretched, so its dE/d ln V is −0.70 eV and its dE/dP is 3.7 meV per GPa.", "The integral of the spin density's size, which is 0.47 μB per atom, changes by −1.02% when squeezed and by +0.99% when stretched, so d ln m/d ln V is 0.50.", "A slope of under 1 eV in the volume is within the method's error, so even its sign is unsure.", "The remaining notes are on the crystal's structure and ground state.", "Without a U, the gap in r²SCAN of a compound with moments on an open d shell can be several times too narrow."]}, "run_times": {"this_property": ["r²SCAN relaxation in a fixed cell, 8 runs (20 atoms, 150 k-points, spin-polarised): from 20 s (2 steps) to 58 s (4 steps) on 16 vCPUs (AMD EPYC), summing to 4.6 min.", "r²SCAN single point with band energies, 3 runs (20 atoms, 150 k-points, spin-polarised): from 23 s (bands at 63 k-points) to 32 s (bands at 50 k-points) on 16 vCPUs (AMD EPYC), summing to 81 s.", "Together these used 95 vCPU-minutes."]}}